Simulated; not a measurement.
{"formula": "Cu2MgSnTe4", "space_group": "I-42m", "property": "point defect", "of": {"defect": "N on Te's site"}, "method": {"name": "HSE06 supercell at one k-point, with the atoms held where r²SCAN+rVV10 left them after a search in PBEsol, and corrected for its size", "program": "VASP 6.6.1, with our DFT code for the band gap and the permittivities, and pydefect 0.10.1 for the correction", "known_error": "Only two deep acceptors' levels were checked, which were 0.06 and 0.13 eV deeper than measured."}, "notes": ["Charges from +1 to −1 were calculated, in a supercell of 48 atoms whose images lie 11.6 Å apart. There, at one mean-value k-point, away from Γ, VASP relaxed eight defect structures with PBEsol, and then, with r²SCAN+rVV10, the best at each charge that the defect held. A relaxation stops, often at its first step in the second functional, once it is predicted to gain under 4 meV more in the first or 8 meV in the second, and that gain is counted. One that runs out of steps may have up to 50 meV left. The size correction (after Kumagai and Oba) uses a static permittivity of 11.1 to 12.1 by axis, from our DFT code's perturbation theory with r²SCAN. That functional gives this crystal a direct gap of only 0.41 eV, so the permittivity is a rough one, from a coarse k-mesh that avoids the points of high symmetry.", "Only the nearest neighbours are listed, so longer bonds may be left out.", "A shallow level's depth isn't the hybrid's own, since the model takes its mass and permittivity from the study in r²SCAN.", "The remaining notes are on the crystal's structure and ground state.", "The ground state's two gaps alone don't show whether spin–orbit coupling has inverted the bands.", "r²SCAN+rVV10 puts Cu's and Ag's filled d levels too high, so such a compound's gap is typically 0.6 to 1.1 eV too narrow, and can close.", "With spin–orbit coupling a gap in r²SCAN+rVV10 is usually too narrow, unless the bands are inverted, so it needn't be nearer the real one than the gap without."], "caution": "Some of these results are doubtful; see the notes after them.", "values": {"host_band_gap_eV": 0.93, "stable_charges": [0, -1], "transition_levels": [{"charges": "0/-1", "above_valence_band_eV": 0.06, "below_conduction_band_eV": 0.88, "kind": "shallow acceptor"}]}, "structure": {"cell": {"a": 6.197, "c": 12.299}, "sites": [["Cu", "4d", 0, 0.5, 0.25], ["Mg", "2a", 0, 0, 0], ["Sn", "2b", 0, 0, 0.5], ["Te", "8i", 0.2497, 0.2497, 0.1405]], "relaxed_in": "r²SCAN+rVV10", "starting_structure": "a calculated one from the Open Quantum Materials Database"}, "ground_state": {"method": "r²SCAN+rVV10", "program": "our DFT code", "energy_above_hull_meV_per_atom": 28, "magnetic_order": "none"}, "notes_on_the_results": {"notes": ["VASP then ran HSE06 on two of the defect's structures and on the perfect cell, with the atoms held. Those are the states that were stable in r²SCAN or might become so, and the hybrid hasn't tested any other charge. The valence-band top is the perfect cell's highest level, moved by r²SCAN's step from its k-point to the true top, and the gap of 0.9 eV is HSE06's by our DFT code. These values leave out spin–orbit coupling, which narrows the ground state's gap by 0.16 eV.", "As the Fermi level rises through the gap, the defect's charge goes from 0 to −1. (0/−1) is shallow: no deeper state of its hole was found, and a hydrogen-like model with a calculated band mass of 0.53 free-electron masses binds it by roughly 0.055 eV. No positive state was found to be stable in the gap.", "Counting from the valence-band top, the study from r²SCAN+rVV10's energies, in the same gap, has (0/−1) shallow, about 0.055 eV from the valence-band top by a hydrogen-like model.", "At a charge of −1, it has 2 Cu at 1.95 Å, 1 Mg at 2.04 Å and 1 Sn at 2.08 Å, where Te had 2 Cu at 2.57 Å, 1 Mg at 2.79 Å and 1 Sn at 2.79 Å, and lies 0.3 Å off the site, and 2 Cu atoms have moved 0.8 Å towards the defect's site.", "In HSE06 some of the charge is in a band at a charge of 0, so that state is left out.", "These further numbers aren't settled. A state at a charge of 0 isn't counted, since some of the charge is in a band. If it is counted, then by HSE06's own states, at 0 and −1, (0/−1) lies 0.06 eV above the valence-band top. The energy of so spread a hole depends on the cell. At its one k-point, the perfect crystal's highest filled level lies 0.12 eV below the valence-band top, and the hole gains up to 0.09 eV by exchange with itself."]}, "run_times": {"this_property": ["Our DFT code, r²SCAN single point, 2 runs (8 atoms): 11 s (144 k-points) and 16 s (36 k-points) on 4 vCPUs (AMD EPYC).", "Our DFT code, r²SCAN single point with band energies, 3 runs (8 atoms): from 10 s (75 k-points, bands at 4 k-points) to 23 s (5×5×5 k-mesh, bands at 61 k-points) on 4 vCPUs (AMD EPYC), summing to 47 s.", "Our DFT code, HSE06 single point with band energies (8 atoms, 75 k-points, bands at 2 k-points): 76 s on 16 vCPUs (AMD EPYC).", "Our DFT code, HSE06 single point (8 atoms, 75 k-points): 31 s on 16 vCPUs (AMD EPYC).", "Our DFT code, r²SCAN DFPT permittivity and Born charges with their ground state (8 atoms, 32 k-points): 6.8 min on 4 vCPUs (AMD EPYC).", "Our DFT code, r²SCAN DFPT Γ-point phonons with their ground state (8 atoms, 32 k-points): 30 min on 4 vCPUs (AMD EPYC).", "pydefect, finite-size charge corrections, 8 runs: 2 to 3 s each on 4 vCPUs (AMD EPYC), summing to 22 s.", "Its runs, timed or not, include those on the perfect crystal, and the semilocal search for the defect's structures."]}}